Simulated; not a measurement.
{"formula": "Zr2Co", "space_group": "Pnma", "property": "plasma frequency and Fermi velocity", "method": {"name": "r²SCAN", "program": "The DFT code and BoltzTraP2 26.3.1", "known_error": "In our tests on 28 metals, its plasma frequencies missed the measured ones by 13% in the median and were mostly too high, most of all in the magnets Fe and FeSn, at 1.7 and 2.6 times the measured."}, "notes": ["BoltzTraP2 interpolated the bands from 168 irreducible k-points. The sums over the Fermi surface are at 300 K, without spin–orbit coupling. The plasma frequency is Drude's, unscreened. All electrons are taken to have one mean free path λ, which isn't calculated. Correlations that make electrons heavier are left out.", "The remaining notes are on the crystal's structure and ground state.", "r²SCAN puts the magnetic metals Cr, Fe and Co too low in energy beside many of their compounds, so one that has been made can seem unstable, most of all where that element is among its competing phases."], "structure": {"cell": {"a": 6.414, "b": 4.433, "c": 7.833}, "sites": [["Zr", "4c", 0.0128, 0.25, 0.1694], ["Zr", "4c", 0.1474, 0.25, 0.5904], ["Co", "4c", 0.2469, 0.25, 0.919]], "relaxed_in": "r²SCAN", "starting_structure": "a calculated one from the Alexandria database"}, "values": {"plasma_frequency_eV": 3.14, "rms_fermi_velocity_1e5_m_per_s": 3.0, "resistivity_times_mean_free_path_1e-16_ohm_m2": 16.4, "lowest_plasma_frequency_eV": 2.37, "highest_plasma_frequency_eV": 3.69, "resistivity_times_mean_free_path_along_best_axis_1e-16_ohm_m2": 12.8, "resistivity_times_mean_free_path_along_worst_axis_1e-16_ohm_m2": 30.7}, "ground_state": {"method": "r²SCAN", "program": "dft", "energy_above_hull_meV_per_atom": 41, "magnetic_order": "none"}, "notes_on_the_results": {"notes": ["The plasma frequency is 3.69 eV along a, 3.22 along b and 2.37 along c, with a root mean square of 3.14. On their own k-mesh, these sums have 0.78 states per eV and atom at the Fermi level.", "The resistivity times λ is 12.8 × 10⁻¹⁶ Ω m² along a, 13.9 along b and 30.7 along c, with a harmonic mean of 16.4."]}, "run_times": {"this_property": ["r²SCAN single point with band energies, 3 runs (12 atoms, 200 k-points): from 13 s (bands at 70 k-points) to 33 s (bands at 320 k-points) on 16 vCPUs (Intel Xeon), summing to 66 s.", "BoltzTraP2, band interpolation and Boltzmann transport, 2 runs (12 atoms, 8 bands): 3 s (168 irreducible k-points) and 4 s (70 irreducible k-points) on 4 vCPUs.", "Together these used 18 vCPU-minutes."]}}